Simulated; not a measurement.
{"formula": "KHo(CO3)2", "space_group": "C2/c", "property": "lattice thermal conductivity", "of": {"temperature_K": 600}, "method": {"name": "the phonons' Boltzmann equation with three-phonon, four-phonon and isotope scattering, and wave-like tunnelling between branches, on forces from r²SCAN", "program": "Our DFT code, phono3py 4.13 and FourPhonon 1.3, with our own scripts for the force constants", "known_error": "In our tests near 300 K, some in PBEsol, crystals that were too anharmonic for this method or had imaginary modes came out at 0.3 to 4 times the measured value."}, "notes": ["The crystal is taken as perfectly ordered, and any mixing of its elements on one kind of site, as in a solid solution, would usually lower the conductivity, and greatly if their masses differ widely.", "An element's sites are numbered in the order in which the structure lists them.", "Wavevectors q are in the reciprocal axes of the conventional cell.", "Our tests of these vibrations against measurement had no crystal with a partly filled 4f shell in the core.", "The remaining notes are on the crystal's structure and ground state.", "Ho is calculated as trivalent, with its 4f electrons held in the core, so their moment and levels are left out. Its PAW file is pslibrary's, regenerated with an added f projector that was set by agreement with VASP.", "The gap in r²SCAN is usually too narrow, but the 4f levels that are left out, above all Pr's and Tb's, can really lie inside a wide gap, and make the real one narrower still."], "caution": "Some of these results are doubtful; see the notes after them.", "values": {"conductivity_W_per_m_K": null}, "structure": {"cell": {"a": 8.352, "b": 9.504, "c": 6.882, "beta": 110.04}, "sites": [["K", "4e", 0, 0.1221, 0.25], ["Ho", "4e", 0, 0.5928, 0.25], ["C", "8f", 0.2304, 0.3747, 0.2533], ["O", "8f", 0.0835, 0.3824, 0.1033], ["O", "8f", 0.1742, 0.2315, 0.7264], ["O", "8f", 0.2329, 0.0221, 0.6193]], "relaxed_in": "r²SCAN", "starting_structure": "a calculated one from the Materials Project"}, "ground_state": {"method": "r²SCAN", "program": "our DFT code", "energy_above_hull_meV_per_atom": 0, "magnetic_order_without_4f_moments": "none"}, "notes_on_the_results": {"notes": ["The conductivity isn't settled, since the calculation gives its phonons a mean width of 24.0% of their frequencies, counting none as over 100%, which is too wide for the method, whose limit is 8%. That width may be the method's error, since the crystal has stiff bonds, with phonons up to 1657 cm⁻¹, and where such bonds swing, as in a molecular ion, this method can overstate four-phonon scattering. Without four-phonon scattering, whose calculated rates are unsure once they are so high, the mean width would be 7.0%. The fitted force constants give no imaginary phonon.", "The solution itself came to 0.79 W/(m K), as a mean over directions. That and the figures below may be far off, and count as no values. In our tests, crystals that were too anharmonic mostly came out at 0.4 to 0.9 times their measured conductivities, but CuI at 4 times. The force constants were fitted to the forces in 70 randomly displaced supercells, with Born charges found by perturbation theory in our DFT code with r²SCAN.", "By direction, the solution came to 0.75 W/(m K) along a, 0.87 along b and 0.67 along c, and its principal values are 0.63, 0.86 and 0.87. The lowest lies 23° from c.", "The heat capacity is 2.69 MJ/(m³ K). In displacements as large as classical thermal motion's, the cubic forces are 19% of the harmonic ones. The strongest bonds set that figure, which says little of a loosely held atom. Over all the modes, most of which carry little heat, the phonons' widths are on average 24.0% of their frequencies, and would be 7.0% without four-phonon scattering. Four-phonon collisions make 56% of the scattering of those that carry the heat.", "Half of the heat is carried by phonons below 46 cm⁻¹, and nine tenths below 326, in a spectrum that reaches 1657 and whose widest gap runs from 371 to 660. Half is carried by free paths of over 2.0 nm, in modes that hold 0.54% of the heat capacity. Half is carried by phonons that are faster than 2.6 km/s, and half by those that live longer than 0.71 ps. These medians follow whichever modes still carry the heat, so more scattering can raise them.", "By frequency, in steps of 100 cm⁻¹ from zero, the shares of the heat are 70, 13, 4, 6, 0, 0, 1 and 3%, with 4% above 800. By branch, counted from the lowest at each wavevector, the first 6 carry 14, 38, 12, 2, 2 and 2%, and the other 54 together 31%.", "These are the 8 modes with the largest shares of the heat on this mesh of 350 wavevectors, each with its number of equivalent wavevectors, its frequency, speed and lifetime, and their joint share: branch 2 at q = (0, 0, 1/7), ×2, 20 cm⁻¹, 2.6 km/s, 15 ps, 6.9%; branch 2 at q = (1/5, 1/5, −1/7), ×4, 28 cm⁻¹, 2.7 km/s, 4.9 ps, 4.4%; branch 2 at q = (1/5, 1/5, 0), ×4, 30 cm⁻¹, 3.1 km/s, 3.2 ps, 3.9%; branch 2 at q = (0, 1/5, 0), ×2, 28 cm⁻¹, 3.8 km/s, 3.1 ps, 3.0%; branch 2 at q = (0, 1/5, 1/7), ×4, 36 cm⁻¹, 3.4 km/s, 2.0 ps, 2.6%; branch 2 at q = (1/5, 0, −1/7), ×2, 32 cm⁻¹, 3.5 km/s, 2.9 ps, 2.6%; branch 2 at q = (1/5, 0, 0), ×2, 32 cm⁻¹, 3.6 km/s, 2.6 ps, 2.5%; branch 3 at q = (1/5, 0, 0), ×2, 43 cm⁻¹, 4.8 km/s, 1.4 ps, 2.5%. The modes nearest Γ also stand for the longer waves that the mesh misses, so their shares, and those of the lowest frequencies, depend on the mesh. The four-phonon rates are sampled at random, so the lifetime and share of a mode that is scattered mostly that way can be far off.", "It would be 61% higher without four-phonon scattering, the same with one isotope of each element, and the same by relaxation times, which treat every collision as resisting the flow. Tunnelling between modes gives 69% of it, or 0.55 W/(m K), which is left out of the shares of the heat above. Our own correction for the longest sound waves, which phono3py's mesh samples poorly, gives 5% of the conductivity. In grains of 100 nm, whose walls scatter every phonon, it is 0.77 W/(m K), or 97% as much. That includes 0.55 W/(m K) of tunnelling, which was calculated again with the walls' scattering added to the modes' widths. Of the heat in those grains, tunnelling aside, half is carried below 47 cm⁻¹ and nine tenths below 334, and the lowest three branches carry 62%. With tunnelling, the conductivity within such a grain is 0.74 W/(m K) along a, 0.86 along b and 0.64 along c. Tunnelling isn't calculated again for the mean values without four-phonon scattering and with one isotope of each element, but is held at 0.55 W/(m K).", "By the fitted force constants, the lowest optical mode at Γ is 73 cm⁻¹, moving the atoms mostly along a, with 55% of its kinetic energy on Ho, 27% on O (19% on O2) and 14% on K; and the lowest mode of the waves that double the cell, at q = (1/2, 1/2, 0), is 33 cm⁻¹, with 65% of its kinetic energy on Ho and 27% on O (10% on O2 and 10% on O1). Under 40 cm⁻¹ the fit can be off by tens of cm⁻¹, and can hide a weak instability. A mode can be low because its atoms are heavy, so these shares needn't show which atom is held most loosely.", "At 600 K its phonons are strongly damped. Heat then also shifts their frequencies, which is left out, and can change the value by a third or more. The widths and the four-phonon share may be too high, and the conductivity too low, since the crystal has stiff bonds, with phonons up to 1657 cm⁻¹, and where such bonds swing, as in a molecular ion, this method can overstate four-phonon scattering. The 4f levels of Ho, which scatter phonons and hold heat in a real crystal, are left out.", "A separate calculation of its harmonic spectrum, by frozen waves, found no imaginary mode at its own wavevectors."]}, "run_times": {"this_property": ["Drawing of randomly displaced supercells: 2 s on 4 vCPUs (AMD EPYC).", "Our DFT code, r²SCAN single point, 62 runs: from 7 s (80 atoms, 4 k-points) to 21 s (100 atoms, 2×2×2 k-mesh) on 16 vCPUs (AMD EPYC), summing to 12 min.", "Our DFT code, r²SCAN single point, 12 runs: from 11 s to 20 s (both of those: 60 atoms, 4 k-points) on 4 vCPUs (AMD EPYC), summing to 3.4 min.", "Our DFT code, r²SCAN DFPT permittivity and Born charges with their ground state (20 atoms, 45 k-points): 81 s on 16 vCPUs (AMD EPYC).", "phono3py and FourPhonon, phonon Boltzmann transport with three-phonon scattering and randomly sampled four-phonon processes, after a fit of force constants to given forces (20 atoms, 350 three-phonon q-points): 4.5 min on 16 vCPUs (AMD EPYC).", "Together these used 4.9 vCPU-hours."]}}